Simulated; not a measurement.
{"step": "HCl* + O* → OH* + Cl*", "face": "ZrSi₂(021)", "about": "Part of a network of reactions for the thermal atomic layer deposition of ZrSi2 on itself. The slab was cut from the crystal at rev-vdW-DF2's lattice (a = 3.698, b = 14.789, c = 3.674 Å), and is 8.9 Å thick, with its lowest 56% of atoms held and Si outermost. In rev-vdW-DF2 it had the lowest surface energy, by only 2.8%, of 36 endings of 9 low-index faces that aren't polar, each in its smallest cell, at chemical potentials midway between those of the film's equilibria with its two neighbouring solids. In rev-vdW-DF2's tests of this slab with Cl, CO and an adatom, a finer k-mesh than the energies' moved an energy of adsorption by up to 0.02 eV (1.3%), a wider cell (where the site was the same) by 0.03 eV (2.3%), and more held layers by 0.10 eV (7.1%), where the percentages are of those energies' mean size. By rev-vdW-DF2's static energies this ending would take up more Si even at the film's Si-poor limit, so a lone fragment here binds to a face that would probably be partly covered.", "method": "Plane-wave PAW DFT in our DFT code. rev-vdW-DF2 made the structures and vibrations, from starts that learned potentials proposed, and r²SCAN+rVV10, optB88-vdW and RPBE are single points on those structures. optB88-vdW is close kin to rev-vdW-DF2, so their agreement shows little, and RPBE has no dispersion, so it binds large fragments too weakly. A star marks what is adsorbed. Each fragment is alone in its cell on a clean face, where a film that grows is crowded and rough. Energies are electronic, with no zero-point energy unless they say so. The slab is Zr18Si36, with its lowest 30 atoms held, in a cell of 0.92 nm² by 25 Å, with a dipole correction. Its k-mesh is 2×2 shifted for structures and 3×3 for energies, which are extrapolated from a Gaussian smearing of 0.2 eV. Each energy had a search for lower electronic states. rev-vdW-DF2's also tested for a magnet, and the other methods have spin only where it found one. Wavenumbers are with the slab held still, so by the reduced mass the stretch of a bond to one of its atoms is too low, by up to about half where that atom is much the lighter. Reactants and products are each at their lowest found, and apart, from runs that aren't among those timed here. Atoms count as bonded within 1.22 times the sum of their covalent radii plus 0.1 Å, and hollows of different stacking aren't told apart.", "search": "The learned potential PET-MAD began 18 scans and 40 guesses with the bonds half made, and refined the lowest, which it also tried at 24 other places. Another learned potential climbed from 32 copies of the lowest tops. DFT tried 2 of the lowest paths, and a lower one may exist. Moves between sites and conformers are taken to be faster than the step. One calculator jumped between all these structures, which is the likely cause of any warning on its trajectory's energy.", "known_errors": ["Against 15 barriers of small molecules on Ru, Rh, Ir and NiAl, derived from measurements (three are those of functionals that match molecular beams, one of them RPBE), the mean absolute error was 0.41 eV (46% of the mean size) in rev-vdW-DF2, 0.50 (55%) in r²SCAN+rVV10, 0.35 (39%) in optB88-vdW and 0.16 (18%) in RPBE. On average rev-vdW-DF2 put the 7 from the gas 0.56 eV (77%) too low, the 5 splittings on the surface 0.29 eV (31%) too low and the 3 recombinations 0.28 eV (22%) too high. In rev-vdW-DF2, 29 differences between them of over 0.2 eV (0.87 on average) were 58% off, and 86% had the right sign. So rev-vdW-DF2 missed our pass mark (0.2 eV and 25%, with differences under 50% off and 85% right in sign). RPBE met it. Trends between faces are barely tested. No measured case had a halogen, a precursor or a large ligand, or was on Mo or a silicide.", "A random 162 steps were searched again on PET-MAD alone, about three times as hard and from another seed. In rev-vdW-DF2 its top was over 0.1 eV lower (about 14% of a typical barrier) in 24, and that much higher in 11. Only 10 of the lower ones were converged saddles that lead to the products, and those were at most 0.5 eV lower.", "As a test of the program alone, VASP made r²SCAN+rVV10 single points on the same structures for 1099 steps of smaller fragments without spin. Its barriers differed from our DFT code's by a mean 0.004 eV (0.6% of their mean size), and by at most 0.03."], "outcome": "The top is a saddle that was converged on DFT's forces, with a negative curvature along its mode. DFT relaxations from its two sides gave the structures before and after it. Those could stop at 0.05 eV/Å, so either may be a shelf and no true minimum.", "top_above_the_reactants_eV": {"rev-vdW-DF2": 0.01, "r²SCAN+rVV10": 0.01, "optB88-vdW": 0.03, "RPBE": 0.06, "range": "0.05 eV, of values near zero (0.02 eV without RPBE)"}, "reaction_energy_eV": {"rev-vdW-DF2": -1.39, "r²SCAN+rVV10": -1.65, "optB88-vdW": -1.3, "RPBE": -1.38, "range": "0.35 eV, 24% of their mean size (0.35 eV without RPBE)", "signs": "agree"}, "rates": {"about": "By transition-state theory, at kT/h over the highest in free energy of the top and the two sides, with no tunnelling, diffusion or count of equivalent paths. Where two fragments meet, a constant is per site, and is to be multiplied by both coverages. The adsorbate's atoms vibrate harmonically on a rigid slab, with imaginary modes and those under 50 cm⁻¹ raised to that, which understates the entropy of what is loosely bound.", "°C": [200, 300, 400], "forward": {"rev-vdW-DF2_zero_point_change_to_the_top_eV": -0.03, "rev-vdW-DF2_prefactor_over_the_top_at_300_°C_per_s": "1.1e+12", "log10_rate_constant_per_s": {"rev-vdW-DF2": [12.3, 12.2, 12.2], "r²SCAN+rVV10": [12.3, 12.2, 12.2], "optB88-vdW": [12.1, 12.1, 12.1], "RPBE": [11.8, 11.8, 11.8], "range": [0.5, 0.4, 0.4], "range_without_RPBE": [0.2, 0.1, 0.1]}}, "backward": {"rev-vdW-DF2_zero_point_change_to_the_top_eV": -0.13, "rev-vdW-DF2_prefactor_over_the_top_at_300_°C_per_s": "6.0e+12", "log10_rate_constant_per_s": {"rev-vdW-DF2": [-0.8, 1.6, 3.3], "r²SCAN+rVV10": [-3.5, -0.7, 1.4], "optB88-vdW": [0.0, 2.2, 3.8], "RPBE": [-1.1, 1.3, 3.0], "range": [3.5, 2.9, 2.4], "range_without_RPBE": [3.5, 2.9, 2.4]}}}, "in_rev-vdW-DF2": {"apart": {"HCl*": "Cl to 1 Zr", "O*": "O to 1 Si and 2 Zr", "Cl*": "Cl to 1 Si and 1 Zr", "OH*": "O to 1 Si and 1 Zr"}, "along_the_path": {"before": {"eV_against_the_top_on_the_structures_mesh": -0.05, "parting_Cl1–H2_Å": 1.32, "forming_H2–O3_Å": 1.8, "bonded": "O to 1 Si and 2 Zr"}, "top": {"eV_against_the_top_on_the_structures_mesh": 0.0, "parting_Cl1–H2_Å": 1.41, "forming_H2–O3_Å": 1.42, "bonded": "Cl to 1 Zr; O to 1 Si and 2 Zr"}, "after": {"eV_against_the_top_on_the_structures_mesh": -0.77, "parting_Cl1–H2_Å": 2.6, "forming_H2–O3_Å": 0.98, "bonded": "Cl to 1 Si and 1 Zr; O to 1 Si and 2 Zr"}}, "at_the_top": {"bonds_to_the_slab_Å": {"Cl1–Zr(s)": [3.03], "O3–Si(s)": [1.73], "O3–Zr(s)": [2.25, 2.37]}, "own_bonds_Å": {"Cl1–H2": 1.41}, "bader_charge_e": -1.5, "bader_charges_e": {"Cl1": -0.5, "H2": 0.44, "O3": -1.45}, "work_function_eV": {"clean": 4.95, "with_it": 5.09}, "d_band_centre_of_the_bonded_atoms_when_clean_eV": 1.3, "largest_move_of_a_slab_atom_Å": 0.3, "wavenumbers_cm-1": "118i 65 94 269 325 493 725 827 1452", "structure_Å": "Cl1 0.00 0.00 2.05; H2 0.36 1.24 1.48; O3 0.41 2.20 0.43; Zr(s) -0.29 0.40 -0.94; Zr(s) 1.68 3.36 -1.02; Si(s) -1.04 3.08 0.10"}}, "run_times": ["a search for a fragment's poses with the learned potential PET-MAD (56 atoms): 108 s on 16 vCPUs (Intel Xeon).", "a search for a step's saddles with the learned potential PET-MAD (57 atoms): 806 s on 16 vCPUs (Intel Xeon).", "rev-vdW-DF2 search for a saddle and its ends in our DFT code, with the learned potential PET-MAD choosing the steps, 2 runs (57 atoms): 147 to 768 s each on 16 vCPUs (Intel Xeon).", "rev-vdW-DF2 relaxation of a slab in our DFT code (54 atoms): 18 s on 16 vCPUs (AMD EPYC).", "rev-vdW-DF2 single point on a slab in our DFT code, with a search for lower electronic states, 3 runs (54 to 57 atoms): 11 to 188 s each on 16 vCPUs (AMD EPYC, Intel Xeon).", "r²SCAN+rVV10 single point on a slab in our DFT code, with a search for lower electronic states, 2 runs (54 to 57 atoms): 105 to 131 s each on 16 vCPUs (Intel Xeon).", "optB88-vdW single point on a slab in our DFT code, with a search for lower electronic states, 2 runs (54 to 57 atoms): 21 to 50 s each on 16 vCPUs (AMD EPYC, Intel Xeon).", "RPBE single point on a slab in our DFT code, with a search for lower electronic states, 2 runs (54 to 57 atoms): 16 to 17 s each on 16 vCPUs (AMD EPYC).", "searches for saddles and their ends with a learned potential, and not DFT (57 atoms): 14 s on one shared H100.", "rev-vdW-DF2 force constants of an adsorbate by finite differences in our DFT code (57 atoms): 367 s on 16 vCPUs (Intel Xeon)."]}